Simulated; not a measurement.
{"formula": "Rb2Sc2NpSe6", "space_group": "C2/m", "property": "electric field gradients and quadrupole couplings", "method": {"name": "r²SCAN+rVV10", "program": "dft", "known_error": "In our tests on 74 crystals, none a known magnet or with a U, 83 quadrupole couplings lay typically 10% from the measured ones, but small ones can be far off, and in four salts with nearly degenerate d orbitals Fe's Mössbauer splittings were mostly 1.6 to 3 times too large."}, "notes": ["The gradients are for atoms at rest. Vzz is the tensor's principal value of largest size. A coupling is the size of eQVzz/h, for the isotope's tabulated quadrupole moment Q (Stone, IAEA, INDC(NDS)-0833, 2021). A site's number counts its element's sites in the structure's order.", "Spin–orbit coupling is left out, which can move the gradients at and beside Np. In our tests it moved some heavy elements' by next to nothing, and Bi's in Bi₂Se₃ by over half.", "The gradients are those of the magnetic state, whose order, uneven filling of the orbitals or slight distortion can give a site a gradient or an asymmetry that the structure's symmetry forbids. Where it makes a site's atoms differ, the largest is given. An NQR line leaves out the hyperfine field of that order, which would split it.", "The remaining notes are on the crystal's structure and ground state.", "A partly filled 5f shell has several states in r²SCAN, and a calculation can end in one that is up to 0.1 eV per atom above the lowest, with another gap and another ranking of the magnetic orders.", "The ground state's moments on neptunium are the spins alone, without the orbital moments that spin–orbit coupling brings. The real moments on neptunium, and their order, may be quite different, or they may vanish.", "r²SCAN puts the filled 5f levels of neptunium too high and the empty ones too low, so the real gap may be much wider than r²SCAN's.", "With spin–orbit coupling a gap in r²SCAN+rVV10 is usually too narrow, so it needn't be nearer the real one than the gap without.", "r²SCAN+rVV10 can choose the wrong magnetic order, or give one to a crystal that really has none."], "caution": "Some of these results are doubtful; see the notes after them.", "values": {"sites": {"Rb": {"Vzz_1e21_V_per_m2": -5.5, "asymmetry": 0.05, "isotope": "87Rb", "quadrupole_coupling_size_MHz": 17.8, "highest_NQR_line_MHz": 8.88}, "Sc": {"Vzz_1e21_V_per_m2": 0.13, "asymmetry": 0.31, "Vzz_axis": "at 69° to its shortest bond (to Se)", "isotope": "45Sc", "quadrupole_coupling_size_MHz": 0.692, "highest_NQR_line_MHz": 0.147}, "Np": {"Vzz_1e21_V_per_m2": null}, "Se1": {"Vzz_1e21_V_per_m2": -2.31, "asymmetry": 0.83}, "Se2": {"Vzz_1e21_V_per_m2": -2.42, "asymmetry": 0.7}}}, "structure": {"cell": {"a": 6.9, "b": 12.013, "c": 8.367, "beta": 105.84}, "sites": [["Rb", "4g", 0, 0.1651, 0], ["Sc", "4h", 0, 0.333, 0.5], ["Np", "2c", 0, 0, 0.5], ["Se", "4i", 0.2822, 0, 0.3112], ["Se", "8j", 0.2339, 0.1709, 0.6883]], "relaxed_in": "r²SCAN+rVV10", "starting_structure": "a calculated one from the Alexandria database"}, "ground_state": {"method": "r²SCAN+rVV10", "program": "dft", "energy_above_hull_meV_per_atom": 0, "magnetic_order": "antiferromagnetic"}, "notes_on_the_results": {"notes": ["In 10²¹ V/m², Vzz comes out as +11.5 (asymmetry 0.06) at Np. That isn't given as a value, since the f shell may be partly filled, and this calculation can't be relied on for which of its orbitals are filled.", "Where the asymmetry is near 1, Vzz's sign and axis say little.", "The remaining notes are on the crystal's structure and ground state.", "The ground state's band edges weren't searched for again with spin–orbit coupling, so its gap with that may be too wide."]}, "run_times": {"this_property": ["r²SCAN+rVV10 single point with electric field gradients (22 atoms, 72 k-points, spin-polarised): 2.6 min on 16 vCPUs (AMD EPYC)."]}}